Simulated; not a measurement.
{"material": "amorphous Si₀.₆La₀.₄O₁.₈ on Si", "family": "amorphous insulators on silicon, germanium and other cubic channels", "design": {"channel": "Si", "host": "Si", "guest": "La", "share": 0.4, "nitrogen": 0}, "what": "one cell of amorphous Si₀.₆La₀.₄O₁.₈", "formula": "La16O72Si24", "method": "Quenched from the melt with the learned potential PET-MAD, which also gave the vibrations, and relaxed with its cell in r²SCAN (our DFT code). The gap with vibrations is from one snapshot, so its difference from the gap at rest is noisy. A gap is at Γ. It passes over one filled level for every 20 anions, and up to as many empty ones that are spread over fewer than ten atoms. The optical permittivity is from r²SCAN in VASP.", "check_against_measurements": {"summary": "This method failed its check, against internal photoemission from one group on 12 channels and photoemission from seven groups on silicon. Between channels, a change in the insulator's conduction edge over the channel's valence edge was 0.68 eV off (root mean square), where 0.5 was allowed and predicting no change gives 0.70. A change of insulator was 0.69 eV off for electrons, against 0.64, and 0.87 for holes, against 0.92. Without silica, both were about twice as far off as predicting no change. Against internal photoemission, the conduction edges of insulators other than silica lay 0.5 eV too low on silicon, on average, and 0.5 eV too high on germanium. Barriers for holes were 0.7 eV too high on average, and Al₂O₃'s and HfO₂'s on silicon 0.9 to 2.3 eV too high. Nine of the alloy channels weren't compared, SiGe among them. The channel's gap, which the barrier for electrons subtracts, is unchecked, as are the density, the permittivity and the bonds.", "properties": {}}, "caveats": ["By our own rule, a cell is partly crystallised if its cations' strongest Bragg peak is over half a perfect crystal's. Glassy ones have 0.15 to 0.4 of it, and some lie between.", "The hybrid's gaps of these glasses can miss those of real films by about 2 eV either way. Silica's is 9.9 eV against a measured 8.9 (Afanas'ev and Stesmans, 2000)."], "quench_ps": 13.8, "partly_crystallised": false, "density_g_cm3": 4.149, "optical_permittivity_zz": 3.063, "gap_ev": {"r2scan": 4.859, "hse06": 6.135, "dielectric_dependent_pbe0": 7.612, "dielectric_dependent_pbe0_with_vibrations": 7.229}, "cations": {"La": {"anions_around": 7.312, "median_bond_angstrom": 2.551}, "Si": {"anions_around": 4.0, "median_bond_angstrom": 1.63}}, "largest_force_left_ev_angstrom": 0.026, "structure_from_learned_potential": {"lattice_angstrom": [[11.767, 0.0, 0.0], [0.0, 11.767, 0.0], [0.0, 0.0, 11.767]], "sites_fractional": [["O", 0.6044, 0.5621, 0.3808], ["La", 0.769, 0.8745, 0.505], ["La", 0.3928, 0.9162, 0.9529], ["La", 0.7854, 0.08, 0.7759], ["Si", 0.6844, 0.7859, 0.783], ["O", 0.3998, 0.7841, 0.5456], ["O", 0.8073, 0.2025, 0.6106], ["O", 0.3187, 0.3837, 0.6003], ["Si", 0.0173, 0.1067, 0.9329], ["O", 0.1836, 0.7438, 0.6924], ["O", 0.1078, 0.8635, 0.0464], ["Si", 0.3736, 0.4032, 0.7221], ["La", 0.2935, 0.6146, 0.6037], ["O", 0.5044, 0.7559, 0.3447], ["O", 0.5763, 0.918, 0.0857], ["O", 0.2442, 0.9591, 0.6201], ["O", 0.8589, 0.6238, 0.9747], ["O", 0.2662, 0.7498, 0.2005], ["O", 0.7149, 0.7587, 0.3189], ["La", 0.1472, 0.3242, 0.5143], ["Si", 0.274, 0.8854, 0.2295], ["Si", 0.9753, 0.3095, 0.7985], ["La", 0.9804, 0.9315, 0.1736], ["La", 0.1446, 0.9952, 0.4505], ["O", 0.792, 0.089, 0.1961], ["O", 0.1381, 0.5278, 0.5215], ["Si", 0.7836, 0.1424, 0.0663], ["O", 0.9752, 0.71, 0.264], ["O", 0.4673, 0.3979, 0.0882], ["La", 0.7954, 0.6571, 0.1704], ["O", 0.2498, 0.166, 0.3878], ["Si", 0.9071, 0.6705, 0.855], ["O", 0.8327, 0.0921, 0.4163], ["O", 0.2069, 0.5715, 0.0978], ["O", 0.5335, 0.2023, 0.5507], ["O", 0.3219, 0.6404, 0.4006], ["Si", 0.5345, 0.2447, 0.4195], ["O", 0.1805, 0.9137, 0.8383], ["Si", 0.5635, 0.5556, 0.805], ["O", 0.3753, 0.8514, 0.7629], ["Si", 0.6192, 0.6985, 0.4], ["O", 0.7231, 0.2595, 0.0535], ["Si", 0.8719, 0.1492, 0.297], ["Si", 0.3062, 0.6683, 0.0929], ["O", 0.9998, 0.1689, 0.8102], ["O", 0.6347, 0.345, 0.4234], ["O", 0.0121, 0.7582, 0.8754], ["O", 0.8457, 0.2819, 0.3029], ["Si", 0.697, 0.9051, 0.027], ["Si", 0.8934, 0.1206, 0.541], ["O", 0.9771, 0.9758, 0.9053], ["O", 0.4846, 0.4942, 0.7037], ["O", 0.334, 0.8829, 0.3596], ["O", 0.13, 0.1229, 0.0026], ["O", 0.3343, 0.232, 0.1775], ["Si", 0.4878, 0.1868, 0.8485], ["O", 0.9534, 0.4267, 0.1658], ["O", 0.9114, 0.7119, 0.4873], ["O", 0.9916, 0.4321, 0.393], ["O", 0.8369, 0.3114, 0.804], ["O", 0.0228, 0.1562, 0.5167], ["O", 0.1581, 0.9494, 0.2552], ["O", 0.6496, 0.7228, 0.5286], ["O", 0.4195, 0.3134, 0.3778], ["O", 0.3622, 0.9498, 0.1506], ["O", 0.8854, 0.0051, 0.6175], ["O", 0.2579, 0.3474, 0.0088], ["La", 0.1561, 0.5781, 0.3142], ["Si", 0.0748, 0.8723, 0.9167], ["Si", 0.5133, 0.5251, 0.0588], ["O", 0.4443, 0.205, 0.9807], ["O", 0.6219, 0.1976, 0.8123], ["O", 0.7367, 0.0365, 0.9867], ["O", 0.7997, 0.8497, 0.0979], ["O", 0.5579, 0.1526, 0.3227], ["O", 0.9554, 0.9019, 0.3784], ["La", 0.4712, 0.9672, 0.6188], ["Si", 0.9921, 0.7684, 0.3913], ["Si", 0.697, 0.4668, 0.4147], ["Si", 0.3845, 0.7613, 0.4131], ["O", 0.0192, 0.3644, 0.9205], ["O", 0.2849, 0.4832, 0.79], ["O", 0.6761, 0.4791, 0.8105], ["O", 0.9162, 0.1546, 0.0199], ["O", 0.7901, 0.4868, 0.3105], ["O", 0.5891, 0.6871, 0.7709], ["O", 0.3128, 0.7359, 0.9762], ["O", 0.0314, 0.3598, 0.6851], ["O", 0.4263, 0.2917, 0.78], ["O", 0.6729, 0.8346, 0.9116], ["La", 0.7931, 0.4213, 0.9674], ["La", 0.149, 0.5219, 0.912], ["La", 0.5391, 0.9713, 0.2797], ["Si", 0.3763, 0.2987, 0.0594], ["O", 0.4926, 0.5478, 0.9223], ["O", 0.2103, 0.365, 0.3028], ["O", 0.9666, 0.5667, 0.7886], ["O", 0.4313, 0.615, 0.1249], ["O", 0.5917, 0.9531, 0.4665], ["O", 0.1246, 0.7618, 0.4215], ["La", 0.1067, 0.2773, 0.1235], ["La", 0.9491, 0.5454, 0.5871], ["O", 0.0001, 0.1272, 0.2554], ["O", 0.6719, 0.899, 0.7047], ["La", 0.6616, 0.3326, 0.6536], ["Si", 0.3089, 0.2658, 0.3122], ["Si", 0.9037, 0.4062, 0.2924], ["Si", 0.2437, 0.8629, 0.7207], ["O", 0.4496, 0.0609, 0.8128], ["O", 0.6474, 0.5379, 0.084], ["O", 0.7617, 0.4752, 0.5355], ["O", 0.8123, 0.7314, 0.7716]]}, "structure_after_r2scan": {"lattice_angstrom": [[11.84, -0.302, -0.104], [-0.302, 11.66, 0.195], [-0.104, 0.195, 11.748]], "sites_fractional": [["O", 0.6164, 0.559, 0.3689], ["La", 0.7684, 0.8738, 0.505], ["La", 0.4084, 0.8901, 0.9423], ["La", 0.7696, 0.0743, 0.7804], ["Si", 0.6795, 0.8029, 0.7839], ["O", 0.405, 0.7848, 0.5345], ["O", 0.8074, 0.2047, 0.6178], ["O", 0.3217, 0.3785, 0.6097], ["Si", 0.9915, 0.1125, 0.9347], ["O", 0.1894, 0.7174, 0.7095], ["O", 0.115, 0.872, 0.0404], ["Si", 0.3718, 0.4011, 0.7348], ["La", 0.3091, 0.6082, 0.5993], ["O", 0.5071, 0.7456, 0.3361], ["O", 0.573, 0.8377, 0.0798], ["O", 0.2371, 0.9371, 0.6083], ["O", 0.847, 0.6394, 0.9712], ["O", 0.2648, 0.7408, 0.1857], ["O", 0.7155, 0.7706, 0.3198], ["La", 0.1494, 0.3254, 0.5185], ["Si", 0.2785, 0.8797, 0.2128], ["Si", 0.9759, 0.3305, 0.8022], ["La", 0.9921, 0.951, 0.1639], ["La", 0.1393, 0.9993, 0.4402], ["O", 0.8172, 0.0896, 0.2022], ["O", 0.148, 0.5268, 0.5235], ["Si", 0.7667, 0.1386, 0.0793], ["O", 0.9664, 0.7077, 0.2611], ["O", 0.4786, 0.3849, 0.1026], ["La", 0.7847, 0.6682, 0.1698], ["O", 0.2538, 0.1668, 0.4036], ["Si", 0.8968, 0.6853, 0.8507], ["O", 0.8362, 0.0902, 0.4279], ["O", 0.1965, 0.5483, 0.0958], ["O", 0.5352, 0.1873, 0.5491], ["O", 0.3191, 0.6391, 0.3958], ["Si", 0.5377, 0.2373, 0.4177], ["O", 0.1909, 0.9064, 0.8306], ["Si", 0.5627, 0.557, 0.8143], ["O", 0.3783, 0.8412, 0.7524], ["Si", 0.6213, 0.6955, 0.3958], ["O", 0.7407, 0.2683, 0.0725], ["Si", 0.8904, 0.1466, 0.3104], ["Si", 0.2992, 0.647, 0.0896], ["O", 0.9984, 0.1906, 0.8194], ["O", 0.6414, 0.339, 0.4251], ["O", 0.0138, 0.7638, 0.8707], ["O", 0.8646, 0.2791, 0.3112], ["Si", 0.6862, 0.9002, 0.0344], ["Si", 0.8921, 0.1224, 0.555], ["O", 0.9906, 0.9819, 0.8897], ["O", 0.4814, 0.5011, 0.7108], ["O", 0.3472, 0.8783, 0.3397], ["O", 0.0675, 0.1376, 0.0429], ["O", 0.3347, 0.2239, 0.1878], ["Si", 0.4907, 0.1826, 0.8575], ["O", 0.9589, 0.4378, 0.1646], ["O", 0.9016, 0.7151, 0.4843], ["O", 0.9961, 0.4456, 0.3913], ["O", 0.8384, 0.3327, 0.8027], ["O", 0.0231, 0.1581, 0.5344], ["O", 0.1687, 0.9424, 0.2484], ["O", 0.6447, 0.7137, 0.5269], ["O", 0.4279, 0.3117, 0.3798], ["O", 0.3667, 0.9444, 0.1285], ["O", 0.8756, 0.0045, 0.6327], ["O", 0.28, 0.3269, 0.0009], ["La", 0.1463, 0.5839, 0.3137], ["Si", 0.0816, 0.8806, 0.9103], ["Si", 0.5125, 0.5169, 0.0655], ["O", 0.4586, 0.1921, 0.9929], ["O", 0.6238, 0.2014, 0.8205], ["O", 0.6669, 0.0396, 0.0524], ["O", 0.8039, 0.8636, 0.0901], ["O", 0.5541, 0.1482, 0.3194], ["O", 0.9557, 0.9039, 0.3699], ["La", 0.4715, 0.9726, 0.602], ["Si", 0.9839, 0.7688, 0.3848], ["Si", 0.7049, 0.4639, 0.4087], ["Si", 0.3904, 0.7593, 0.4026], ["O", 0.0222, 0.3914, 0.9204], ["O", 0.2812, 0.4793, 0.7927], ["O", 0.6748, 0.4867, 0.8121], ["O", 0.8571, 0.1118, 0.9765], ["O", 0.7941, 0.4812, 0.303], ["O", 0.5871, 0.6971, 0.7986], ["O", 0.297, 0.7076, 0.9644], ["O", 0.0344, 0.3791, 0.6872], ["O", 0.4286, 0.2909, 0.793], ["O", 0.686, 0.8878, 0.895], ["La", 0.7991, 0.431, 0.9691], ["La", 0.148, 0.5744, 0.8772], ["La", 0.5491, 0.9661, 0.2655], ["Si", 0.389, 0.2817, 0.0675], ["O", 0.4901, 0.5345, 0.9279], ["O", 0.2181, 0.3652, 0.306], ["O", 0.9451, 0.582, 0.7819], ["O", 0.4231, 0.5996, 0.1234], ["O", 0.5909, 0.9475, 0.4524], ["O", 0.1147, 0.7566, 0.4206], ["La", 0.1275, 0.325, 0.1096], ["La", 0.9595, 0.551, 0.582], ["O", 0.0186, 0.1218, 0.2864], ["O", 0.6554, 0.9024, 0.6892], ["La", 0.6687, 0.3385, 0.6576], ["Si", 0.3118, 0.2654, 0.3186], ["Si", 0.9095, 0.4102, 0.2895], ["Si", 0.2452, 0.8486, 0.7169], ["O", 0.4515, 0.056, 0.8171], ["O", 0.6456, 0.5423, 0.0881], ["O", 0.7694, 0.4771, 0.5305], ["O", 0.8065, 0.7577, 0.7721]]}, "run_times": ["r²SCAN and HSE06 on the channel's crystal in our DFT code (8 atoms): 26 s on 16 vCPUs (Intel Xeon).", "melt, quench and vibrations of the glass with PET-MAD, 6 runs (112 atoms): 1,949 to 2,708 s each on 4 vCPUs (AMD EPYC).", "r²SCAN relaxation of the glass in our DFT code, 6 runs (112 atoms): 209 to 543 s each on 16 vCPUs (AMD EPYC).", "levels of the glass in our DFT code, once with HSE06 and twice with dielectric-dependent PBE0, 6 runs (112 atoms): 307 to 638 s each on 16 vCPUs (AMD EPYC).", "melt and quench of the insulator on the channel with PET-MAD, 10 runs (216 atoms): 477 to 1,360 s each on 16 vCPUs (AMD EPYC, Intel Xeon).", "r²SCAN relaxation of the stack in our DFT code, 10 runs (216 atoms): 111 to 256 s each on 16 vCPUs (AMD EPYC, Intel Xeon)."]}